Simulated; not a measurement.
{"formula": "MgIn(BO3)2", "space_group": "R-3", "property": "relaxed structure and formation energy", "method": {"name": "r²SCAN", "program": "dft", "known_error": "On oxides and halides in our tests, it missed measured formation enthalpies by 0.07 eV per atom and volumes by 1% on average. Its competing phases and elements may have used any of our builds. Put on one zero, their energies agreed within 0.13 meV per atom in nine of ten, but about one magnetic run in fifty ended in another state."}, "notes": ["A learned potential took the relaxation's first steps, and DFT finished it. No distortion of lower symmetry was looked for, except any that an order of spins or orbitals brings, so the crystal may be unstable against one.", "The hull is built from a list of measured and predicted phases of these elements, in the same method. Most of those were relaxed by a learned potential and then loosely by DFT, which in a few left the potential's cell as it was.", "The states at the Fermi level are averaged over about 0.1 eV.", "Our list of phases has no other structure of this formula, so none was compared.", "r²SCAN can give a metal moments that are too large, or that the real one lacks, and can choose the wrong order."], "caution": "Some of these results are doubtful; see the notes after them.", "values": {"formation_energy_eV_per_atom": -2.308, "energy_above_hull_meV_per_atom": 119, "cohesive_energy_eV_per_atom": 5.66, "band_gap_eV": 0.0, "states_at_fermi_level_per_eV_per_atom": 0.31, "unenhanced_sommerfeld_coefficient_mJ_per_K2_per_mol_of_atoms": 0.72, "density_g_per_cm3": 4.24, "volume_Å3_per_atom": 10.05, "magnetic_order": "ferromagnetic", "kind_of_order_is_decided_in_this_method": false, "net_moment_μB_per_formula_unit": 1.0, "dimensions_of_bonding": 3, "is_polar": false, "nearest_neighbours_Å": {"B–O": 1.37, "Mg–O": 2.1, "In–O": 2.17}, "neighbours": {"Mg": "6 O at 2.10 Å [MgO₆ octahedron]", "In": "6 O at 2.17 Å [InO₆ octahedron]", "B": "3 O at 1.37 Å", "O": "1 B at 1.37 Å, 1 Mg at 2.10 Å and 1 In at 2.17 Å"}, "shortest_distances_of_other_pairs_Å": {"Mg–In": 3.76}, "lowest_mixture_of_other_formulas": [{"formula": "InBO3", "space_group": "R-3c", "share_of_atoms": 0.5, "formation_energy_eV_per_atom": -2.287, "structure_is_from": "the Materials Project"}, {"formula": "Mg2B2O5", "space_group": "P2_1/c", "share_of_atoms": 0.45, "formation_energy_eV_per_atom": -2.85, "structure_is_from": "the Materials Project"}, {"formula": "O2", "space_group": "C2/m", "share_of_atoms": 0.05, "formation_energy_eV_per_atom": -0.028, "structure_is_from": "the Materials Project"}], "energy_above_that_mixture_meV_per_atom": 119}, "structure": {"cell": {"a": 4.757, "c": 15.379}, "sites": [["Mg", "3a", 0, 0, 0], ["In", "3b", 0, 0, 0.5], ["B", "6c", 0, 0, 0.2512], ["O", "18f", 0.0096, 0.2923, 0.749]], "relaxed_in": "r²SCAN", "before_relaxation": {"source": "a calculated one from the Alexandria database", "space_group": "R-3", "cell": {"a": 4.811, "c": 15.61}, "sites": [["Mg", "3a", 0, 0, 0], ["In", "3b", 0, 0, 0.5], ["B", "6c", 0, 0, 0.251], ["O", "18f", 0.0097, 0.2914, 0.749]]}}, "notes_on_the_results": {"notes": ["Through its 6 O, Mg shares corners with 6 In and 6 B. Through its 6 O, In shares corners with 6 Mg and 6 B. Through its 3 O, B shares corners with 3 Mg and 3 In.", "The formation energy is relative to hcp Mg, tetragonal In, α-rhombohedral B and O₂ molecules.", "The magnetic order is undecided, since a rougher run with opposed spins, which are slight within the atomic spheres, ended near or below parallel spins and wasn't followed up.", "The crystal's carriers and moments are those of holes in its anions' p bands. A functional without exact exchange spreads such holes too far, and so can a hybrid on the same symmetric structure. A real crystal would probably trap them, on single anions or in bonds between two, and not be a magnetic metal."]}, "run_times": {"relaxation_and_ground_state": ["The learned potential PET-MAD, first guess at the structure, which DFT may not use (10 atoms): 10 s on 4 vCPUs (AMD EPYC).", "r²SCAN single point, 5 runs (10 atoms): from 6 s (196 k-points, light settings) to 12 s (196 k-points, spin-polarised, light settings) on 4 vCPUs (AMD EPYC), summing to 40 s.", "r²SCAN single point, 6 runs: from 6 s (20 atoms, 98 k-points, spin-polarised, light settings) to 11 s (10 atoms, 1,024 k-points, spin-polarised) on 16 vCPUs (AMD EPYC), summing to 49 s.", "r²SCAN relaxation (10 atoms, 432 k-points, spin-polarised, 6 steps): 13 s on 16 vCPUs (AMD EPYC).", "r²SCAN single point with band energies, 2 runs (10 atoms, 1,024 k-points, spin-polarised): 12 s (bands at 26 k-points) and 14 s (bands at 332 k-points) on 16 vCPUs (AMD EPYC).", "Together these used 27 vCPU-minutes."]}}